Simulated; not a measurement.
{"formula": "Ge2Sb2Te5", "space_group": "P-3m1", "property": "band gap", "method": {"name": "HSE06, without phonons or spin–orbit coupling, but for the values that name the coupling", "program": "dft"}, "notes": ["HSE06's band edges were sought on its k-mesh, at points where the ground state's bands lie at or near their edges, and where its own levels pointed to a narrower gap. So a place that symmetry doesn't fix is usually taken from those bands, and is only rough.", "The change that spin–orbit coupling makes to the gap is from HSE06 made self-consistent with it.", "The gap with the coupling is the one to compare with measurement.", "In our tests on 16 gaps under 4 eV, HSE06 with the coupling was 0.2 eV narrower than measured on average, and it can be 1 eV narrower in an ionic crystal.", "Coordinates of k are in the reciprocal axes of the conventional cell.", "The remaining notes are on the crystal's structure and ground state.", "A crystal with this formula and space group has been made, but this one began from another, predicted structure, and needn't have the same arrangement of atoms."], "caution": "Some of these results are doubtful; see the notes after them.", "values": {"band_gap_eV": 0.53, "gap_type": "indirect", "valence_top_at": "Γ", "conduction_bottom_at": "near k = (0.05, 0.05, 0)", "least_direct_gap_eV": 0.57, "least_direct_gap_at": "Γ", "band_gap_with_spin_orbit_eV": 0.22, "gap_type_with_spin_orbit": "direct, or nearly so", "least_direct_gap_with_spin_orbit_eV": 0.22}, "measured": ["Measured: optical gap 0.5 eV (hexagonal)."], "structure": {"cell": {"a": 4.245, "c": 17.226}, "sites": [["Ge", "2d", "1/3", "2/3", 0.0992], ["Sb", "2c", 0, 0, 0.3133], ["Te", "1a", 0, 0, 0], ["Te", "2d", "1/3", "2/3", 0.4125], ["Te", "2d", "1/3", "2/3", 0.8039]], "relaxed_in": "r²SCAN+rVV10", "starting_structure": "a calculated one from the Materials Project"}, "ground_state": {"method": "r²SCAN+rVV10", "program": "dft", "energy_above_hull_meV_per_atom": 17, "band_gap_eV": 0.3, "band_gap_with_spin_orbit_eV": 0.0, "magnetic_order": "none"}, "notes_on_the_results": {"notes": ["At their nearest, the two edges' k-points lie 0.15 Å⁻¹ apart.", "In so narrow a gap the coupling may have inverted the bands, which this calculation doesn't check."], "on_the_method": {"known_error": "In our tests on 27 semiconductors to which it gave under 1 eV, HSE06 missed the measured gap by 0.2 eV on average."}}, "run_times": {"this_property": ["HSE06 single point with band energies, 2 runs (9 atoms): 87 s (36 k-points, bands at 7 k-points) and 2.3 min (98 k-points, bands at 6 k-points) on 16 vCPUs (AMD EPYC).", "HSE06+SOC single point with band energies, 5 runs (9 atoms, 36 k-points): from 2.2 min (bands at 1 k-point) to 4.0 min (bands at 7 k-points) on 32 vCPUs (AMD EPYC), summing to 15 min.", "Together these used 8.9 vCPU-hours."]}}